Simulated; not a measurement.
{"formula": "Ti2NbSe4", "space_group": "C2/m", "property": "relaxed structure and formation energy", "method": {"name": "r²SCAN", "program": "dft", "known_error": "On compounds other than oxides and halides in our tests, it missed measured formation enthalpies by 0.06 eV per atom and volumes by 1.6% on average. Its competing phases and elements may have used any of our builds. Put on one zero, their energies agreed within 0.13 meV per atom in nine of ten, but about one magnetic run in fifty ended in another state."}, "notes": ["A learned potential took the relaxation's first steps, and DFT finished it. No distortion of lower symmetry was looked for, except any that an order of spins or orbitals brings, so the crystal may be unstable against one.", "The hull is built from a list of measured and predicted phases of these elements, in the same method. Most of those were relaxed by a learned potential and then loosely by DFT, which in a few left the potential's cell as it was.", "In our tests the cohesive energies of 22 transition metals missed by 0.4 eV per atom on average, and a compound carries its elements' errors in proportion.", "The states at the Fermi level are averaged over about 0.1 eV.", "A label such as Se1 counts that element's sites, in the structure's order.", "The formation energy is relative to ω-Ti (lower in r²SCAN than its usual form), bcc Nb and trigonal Se.", "Our list of phases has no other structure of this formula, so none was compared.", "Without a U, r²SCAN can turn an insulating sulfide or selenide with moments into a metal, as r²SCAN did GaV₄S₈ in our tests, though most such metals had no gap in HSE06 either.", "r²SCAN can give a metal moments that are too large, or that the real one lacks, and can choose the wrong order."], "caution": "Some of these results are doubtful; see the notes after them.", "structure": {"cell": {"a": 13.893, "b": 3.538, "c": 6.469, "beta": 116.66}, "sites": [["Ti", "4i", 0.2529, 0, 0.2925], ["Nb", "2a", 0, 0, 0], ["Se", "4i", 0.1161, 0, 0.4525], ["Se", "4i", 0.3621, 0, 0.0303]], "relaxed_in": "r²SCAN", "before_relaxation": {"source": "a calculated one from the Alexandria database", "space_group": "C2/m", "cell": {"a": 13.878, "b": 3.47, "c": 6.536, "beta": 117.15}, "sites": [["Ti", "4i", 0.2517, 0, 0.298], ["Nb", "2a", 0, 0, 0], ["Se", "4i", 0.1117, 0, 0.448], ["Se", "4i", 0.3621, 0, 0.036]]}}, "values": {"formation_energy_eV_per_atom": -1.186, "energy_above_hull_meV_per_atom": 69, "cohesive_energy_eV_per_atom": 4.89, "band_gap_eV": 0.0, "states_at_fermi_level_per_eV_per_atom": 0.38, "unenhanced_sommerfeld_coefficient_mJ_per_K2_per_mol_of_atoms": 0.89, "density_g_per_cm3": 5.9, "volume_Å3_per_atom": 20.3, "magnetic_order": "antiferromagnetic", "kind_of_order_is_decided_in_this_method": true, "net_moment_μB_per_formula_unit": 0.0, "dimensions_of_bonding": 3, "is_polar": false, "nearest_neighbours_Å": {"Ti–Se": 2.54, "Nb–Se": 2.63}, "neighbours": {"Ti": "6 Se (3 at 2.54, 2 at 2.65 and 1 at 2.74 Å), 1 Nb at 3.16 Å and 2 Ti at 3.25 Å [TiSe₆ octahedron, angles 79 to 101°]", "Nb": "6 Se (2 at 2.63 and 4 at 2.68 Å), 2 Ti at 3.16 Å and 2 Nb at 3.54 Å [NbSe₆ octahedron, angles 83 to 97°]", "Se1": "3 Ti at 2.54 Å and 1 Nb at 2.63 Å", "Se2": "3 Ti (2 at 2.65 and 1 at 2.74 Å) and 2 Nb at 2.68 Å"}, "lowest_mixture_of_other_formulas": [{"formula": "Ti3Se4", "space_group": "P6_3/m", "share_of_atoms": 0.462, "formation_energy_eV_per_atom": -1.366, "structure_is_from": "the Materials Project"}, {"formula": "TiNb3Se6", "space_group": "P6_322", "share_of_atoms": 0.44, "formation_energy_eV_per_atom": -1.159, "structure_is_from": "the Materials Project"}, {"formula": "Ti4NbSe4", "space_group": "I4/m", "share_of_atoms": 0.099, "formation_energy_eV_per_atom": -1.159, "structure_is_from": "our own calculations"}], "energy_above_that_mixture_meV_per_atom": 69}, "notes_on_the_results": {"notes": ["Through its 6 Se, Ti shares a face with 1 Nb, edges with 6 Ti, and corners with 6 Nb. Through its 6 Se, Nb shares faces with 2 Ti, edges with 2 Nb, and corners with 12 Ti.", "The relaxed crystal is itself among the listed phases, one built by analogy with a form of Ti₂VSe₄.", "In its magnetic order, a distortion strains the crystal by up to 0.2% and shifts atoms by up to 0.03 Å, which is averaged out in the structure that is given."]}, "run_times": {"relaxation_and_ground_state": ["The learned potential PET-MAD, first guess at the structure, which DFT may not use (7 atoms): 10 s on 4 vCPUs (Intel Xeon).", "r²SCAN single point, 2 runs (7 atoms): 12 s (384 k-points, light settings) and 13 s (64 k-points, spin-polarised) on 4 vCPUs (AMD EPYC).", "r²SCAN single point, 22 runs (spin-polarised): from 11 s (14 atoms, 192 k-points, light settings) to 50 s (14 atoms, 7×7×7 k-mesh) on 16 vCPUs (AMD EPYC), summing to 7.9 min.", "r²SCAN relaxation, 6 runs (spin-polarised): from 20 s (7 atoms, 288 k-points, 6 steps) to 59 s (14 atoms, 7×7×7 k-mesh, 5 steps) on 16 vCPUs (AMD EPYC), summing to 3.8 min.", "r²SCAN single point with band energies (14 atoms, 7×7×7 k-mesh, bands at 454 k-points, spin-polarised): 1.8 min on 16 vCPUs (AMD EPYC).", "Together these used 3.6 vCPU-hours."]}}